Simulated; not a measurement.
{"formula": "Si2ON2", "space_group": "Cmc2_1", "property": "Seebeck coefficient against doping and temperature", "of": {"carriers": "electrons"}, "method": {"name": "Boltzmann equation at a constant relaxation time, on r²SCAN's bands with spin–orbit coupling", "program": "The DFT code and BoltzTraP2 26.3.1", "known_error": "In our only tests with gaps over 1 eV in r²SCAN, on three oxides and TiCoSb, whose gaps reach 2.2 eV, it fell short of all 14 measured coefficients, typically by a third."}, "notes": ["BoltzTraP2 interpolated the bands from 135 k-points that symmetry leaves distinct, and misses further points near the edges by about 1 meV.", "Each mass is that of one parabolic band with as many electrons and the same conductivity or Seebeck coefficient.", "The values without an axis are for grains of all orientations side by side.", "While one sign of carrier conducts, the coefficient depends on how the relaxation time changes with energy, and not on its length. The second set of values has scattering in proportion to the density of states, which in doped crystals missed measurements by more, nearly always falling short, and sometimes had the wrong sign.", "The highest power factor is sought among the dopings of 10¹⁷ to 10²¹ per cm³ that give the coefficient the carriers' own sign, and leave the Fermi level within 0.5 eV of the gap.", "Doping only moves the Fermi level in the static crystal's bands, which is crude at 10²¹ per cm³. Phonon drag and polarons are left out, and whether the crystal can be so doped or so heated isn't calculated.", "The remaining notes are on the crystal's structure and ground state.", "The gap in r²SCAN is typically 20 to 30% too narrow, by our tests."], "caution": "Some of these results are doubtful; see the notes after them.", "values": {"net_doping_per_cm3": [1e+18, 1e+19, 1e+20, 1e+21], "seebeck_coefficient_microvolt_per_K": {"300 K": [-394, -205, -64, null], "600 K": [-485, -289, -118, null], "900 K": [-538, -342, -159, null]}, "seebeck_coefficient_with_scattering_by_density_of_states_microvolt_per_K": {"300 K": [-345, -162, -41, null], "600 K": [-436, -243, -82, null], "900 K": [-488, -292, -116, null]}, "seebeck_coefficient_by_axis_microvolt_per_K": {"a": {"300 K": [-395, -205, -65, null], "600 K": [-485, -290, -118, null], "900 K": [-539, -342, -160, null]}, "b": {"300 K": [-394, -204, -64, null], "600 K": [-484, -289, -117, null], "900 K": [-537, -341, -158, null]}, "c": {"300 K": [-394, -204, -64, null], "600 K": [-484, -289, -117, null], "900 K": [-538, -341, -159, null]}}, "conductivity_over_relaxation_time_1e18_per_ohm_m_s": {"300 K": [0.06, 0.6, 5.7, null], "600 K": [0.058, 0.58, 5.6, null], "900 K": [0.057, 0.57, 5.5, null]}, "conductivity_over_relaxation_time_by_axis_1e18_per_ohm_m_s": {"a": {"300 K": [0.064, 0.63, 6.1, null], "600 K": [0.062, 0.62, 6.0, null], "900 K": [0.061, 0.61, 5.9, null]}, "b": {"300 K": [0.056, 0.56, 5.4, null], "600 K": [0.055, 0.55, 5.3, null], "900 K": [0.053, 0.53, 5.1, null]}, "c": {"300 K": [0.06, 0.59, 5.7, null], "600 K": [0.058, 0.58, 5.6, null], "900 K": [0.056, 0.56, 5.4, null]}}, "fermi_level_above_the_conduction_band_bottom_eV": {"300 K": [-0.05, 0.02, 0.16, null], "600 K": [-0.16, -0.04, 0.15, null], "900 K": [-0.29, -0.11, 0.12, null]}, "conductivity_mass_in_electron_masses": {"300 K": [0.47, 0.47, 0.49, null], "600 K": [0.48, 0.48, 0.5, null], "900 K": [0.5, 0.5, 0.51, null]}, "seebeck_mass_in_electron_masses": {"300 K": [0.46, 0.46, 0.47, null], "600 K": [0.47, 0.47, 0.47, null], "900 K": [0.47, 0.47, 0.48, null]}, "highest_power_factor_over_relaxation_time_1e10_W_per_m_K2_s": {"300 K": 2.8, "600 K": 7.8, "900 K": 14}, "doping_at_that_power_factor_per_cm3": {"300 K": 3e+19, "600 K": 8e+19, "900 K": 1e+20}, "seebeck_coefficient_at_that_power_factor_microvolt_per_K": {"300 K": -130, "600 K": -134, "900 K": -136}, "gap_of_these_bands_eV": 5.61}, "structure": {"cell": {"a": 8.885, "b": 5.502, "c": 4.856}, "sites": [["Si", "8b", 0.1768, 0.1506, 0], ["O", "4a", 0, 0.2108, 0.0513], ["N", "8b", 0.2183, 0.1241, 0.6552]], "relaxed_in": "r²SCAN", "starting_structure": "a measured one from the Crystallography Open Database"}, "ground_state": {"method": "r²SCAN", "program": "dft", "energy_above_hull_meV_per_atom": 0, "magnetic_order": "none"}, "notes_on_the_results": {"notes": ["The bands have a gap of 5.61 eV, against a gap of 5.61 eV without spin–orbit coupling.", "Within 0.3 eV of their bottom, the conduction bands have minima at Γ (one valley).", "A null Seebeck coefficient at one doping is where the Fermi level would lie over 0.5 eV beyond the gap, which wasn't calculated."]}, "run_times": {"this_property": ["r²SCAN+SOC single point with band energies, 3 runs (10 atoms, 72 k-points): from 8 s (bands at 29 k-points) to 16 s (bands at 66 k-points) on 16 vCPUs (AMD EPYC), summing to 34 s.", "BoltzTraP2, band interpolation and Boltzmann transport (10 atoms, 10 bands, 135 irreducible k-points): 7 s on 4 vCPUs (AMD EPYC).", "BoltzTraP2, band interpolation and search for valleys (10 atoms, 10 bands, 135 irreducible k-points): 4 s on 4 vCPUs (AMD EPYC).", "Together these used 9.8 vCPU-minutes."]}}